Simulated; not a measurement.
{"material": "amorphous In₅₀Ga₂₆Zn₁₅Sn₉ oxide", "family": "amorphous oxide semiconductors", "design": {"base": "In", "second": "Ga", "second_percent": 26, "third": "Zn", "third_percent": 15, "fourth": "Sn", "fourth_percent": 9}, "nominal_atomic_percent": {"Ga": 10.53, "In": 20.24, "O": 59.51, "Sn": 3.64, "Zn": 6.07}, "method": "One cell of this glass, which learned potentials quenched from the melt and DFT then relaxed. One cell's values scatter about the glass's. Springs kept the hot anions from pairing. So fast a quench leaves more disorder than a real glass has, and the composition may really crystallise or unmix. VASP then calculated the cells in r²SCAN+rVV10 at one k-point, without spin. A cell counts as relaxed if no force is over 0.15 eV/Å. A learned potential proposes how the ions follow a strain or a field, and directions in which it slides are pinned. That can leave one cell's modulus a fifth too high. The moduli are Voigt's averages, an upper bound. Neighbours are counted within 1.32 times the cation's usual distance to its three nearest anions, and their means are over the cations. The mean bond length averages each kind of bond's median. The formation energy is from the elements' crystals and molecules, whose runs had their own cutoff and k-meshes, with no correction. The electrons' responses are plain r²SCAN's. ε∞ is from our DFT code, by perturbation theory on a 3×3×3 mesh, with the cells as VASP had relaxed them. The ions' part of κ is VASP's, with Born charges from a finite field at one k-point. The spectrum is VASP's, of independent electrons on a 3×3×3 mesh, with the empty bands raised by HSE06's shift. Tauc's line is fitted where α is 30,000 to 200,000 per cm, and no gap is given where it ends well below the cells' lowest transitions. The index is at 633 nm, from our DFT code's ε∞, with that spectrum's dispersion.", "check_against_measurements": {"summary": "Against measurements on dense films and bulk glasses of oxides and oxynitrides, this method's mean error, and its root-mean-square error in a change, were: density 1% low and 5% (45 cases); Young's modulus 18% low and 21% (29 cases); index 1% high and 3% (34 cases); dielectric constant κ 3% low and 37% (76 cases); Tauc gap 13% low and 23% (31 cases, and 1 with no value). Over amorphous materials of all sorts, they were 1% high and 2% for 50 bond lengths, and 1% high and 13% for 53 coordination numbers. No formation energy or thermal conductivity was compared. Those cases had ε∞ from VASP's finite field at one k-point, so the index and κ with our DFT code's ε∞ haven't been compared with measurements.", "properties": {"density": {"bar": "met", "least_change_taken_as_resolved": "12%"}, "Young's modulus": {"bar": "missed, with an error in a change of 21% (23% among films), against a bar of 11% and 64% for predicting no change", "least_change_taken_as_resolved": "26%"}, "refractive index": {"bar": "missed, with an error in a change of 4.1% among films, against a bar of 3.5% and 19% for predicting no change", "least_change_taken_as_resolved": "7%"}, "dielectric constant κ": {"bar": "missed, with an error in a change of 37% (45% among films), against a bar of 15% and 90% for predicting no change", "least_change_taken_as_resolved": "57%"}, "mean bond length": {"bar": "missed, with an error in a change of 2.7% among films, against a bar of 2% and 22% for predicting no change", "least_change_taken_as_resolved": "4%"}, "mean coordination number": {"bar": "missed, with an error in a change of 13% (15% among films), against a bar of 10% and 69% for predicting no change", "least_change_taken_as_resolved": "17%"}}}, "atoms_in_the_cell": {"Ga": 11, "In": 19, "O": 59, "Sn": 4, "Zn": 6}, "density_g_per_cm3": 6.306, "youngs_modulus_gpa": 103.094, "mean_coordination": 5.125, "mean_bond_length_angstrom": 2.064, "formation_energy_ev_per_atom": -1.81, "static_dielectric_constant": 15.959, "refractive_index": 2.12, "bulk_modulus_gpa": 99.626, "shear_modulus_gpa": 38.829, "electronic_dielectric_constant": 4.252, "hse06_gap_between_levels_at_gamma_ev": 2.322, "failures": [], "structure_from_the_learned_potential": {"cubic_cell_side_angstrom": 10.807, "positions_angstrom": {"Ga": [[3.53, 0.559, 2.202], [5.664, 7.527, 9.063], [7.07, 5.043, 8.137], [10.769, 4.896, 2.408], [5.452, 5.89, 2.73], [3.657, 8.007, 0.734], [3.86, 1.121, 6.173], [8.647, 7.887, 8.727], [4.814, 10.452, 10.211], [0.541, 7.544, 7.399], [1.841, 2.532, 3.911]], "In": [[1.069, 8.738, 3.023], [4.324, 2.603, 8.828], [1.372, 2.196, 0.396], [9.222, 8.921, 5.42], [1.023, 10.637, 6.1], [9.225, 10.316, 0.778], [10.571, 4.758, 9.42], [6.567, 7.007, 5.702], [6.77, 10.313, 7.222], [3.486, 5.787, 7.083], [2.642, 5.85, 3.505], [7.532, 5.341, 0.372], [3.401, 5.203, 10.494], [5.206, 3.026, 1.196], [0.251, 7.29, 0.388], [9.835, 5.258, 5.833], [1.089, 2.782, 7.42], [9.437, 1.529, 5.476], [6.842, 0.832, 3.627]], "O": [[10.6, 1.099, 7.294], [7.36, 3.791, 1.905], [8.043, 10.769, 5.413], [1.328, 5.664, 10.489], [7.643, 10.223, 2.147], [5.539, 6.241, 7.632], [2.345, 7.427, 7.481], [10.067, 8.621, 1.818], [1.28, 4.258, 3.68], [5.032, 8.49, 6.278], [8.416, 1.442, 0.167], [2.355, 7.727, 4.444], [0.774, 1.869, 5.229], [5.98, 9.346, 9.061], [5.337, 0.936, 7.138], [6.821, 6.856, 1.775], [10.793, 9.906, 4.447], [3.32, 0.422, 0.39], [7.908, 8.497, 7.103], [7.858, 7.974, 4.094], [3.733, 6.422, 1.676], [4.488, 4.306, 2.753], [8.019, 5.822, 6.785], [3.272, 4.387, 8.5], [2.839, 1.762, 7.582], [0.85, 6.549, 2.449], [0.552, 2.866, 9.427], [10.262, 6.913, 8.861], [0.413, 4.725, 7.294], [9.168, 9.248, 9.809], [8.719, 1.975, 3.417], [10.656, 3.443, 1.305], [6.353, 2.588, 4.652], [2.003, 1.652, 2.336], [6.5, 5.378, 4.298], [10.474, 7.203, 5.792], [7.338, 6.714, 9.444], [8.162, 0.747, 8.215], [8.418, 4.151, 9.458], [9.454, 5.964, 0.97], [3.708, 5.146, 5.201], [4.107, 7.16, 9.928], [9.337, 5.223, 3.647], [5.643, 1.427, 10.053], [2.911, 9.899, 3.109], [0.249, 0.3, 10.645], [5.067, 9.185, 0.989], [3.49, 2.09, 4.685], [5.573, 10.009, 3.974], [8.827, 3.461, 5.71], [5.6, 4.636, 10.721], [5.205, 1.312, 2.28], [3.346, 9.898, 9.137], [3.332, 3.107, 0.046], [6.283, 3.368, 8.215], [0.047, 9.328, 7.425], [3.035, 10.225, 5.985], [5.122, 7.513, 3.674], [1.898, 8.596, 0.768]], "Sn": [[3.944, 8.947, 4.587], [6.403, 8.744, 2.575], [7.771, 3.829, 3.973], [7.489, 2.169, 9.354]], "Zn": [[9.991, 10.77, 8.762], [8.867, 7.009, 2.655], [1.882, 10.165, 10.33], [4.749, 3.616, 4.589], [8.975, 2.589, 1.553], [3.573, 8.959, 7.579]]}}, "structure_relaxed_by_dft": {"cubic_cell_side_angstrom": 10.782, "positions_angstrom": {"Ga": [[3.507, 0.558, 2.211], [5.651, 7.503, 9.032], [7.067, 5.023, 8.109], [10.736, 4.914, 2.367], [5.434, 5.865, 2.702], [3.624, 7.998, 0.71], [3.857, 1.119, 6.147], [8.631, 7.858, 8.707], [4.813, 10.433, 10.207], [0.553, 7.52, 7.381], [1.833, 2.544, 3.905]], "In": [[1.059, 8.715, 3.041], [4.308, 2.576, 8.799], [1.381, 2.183, 0.384], [9.188, 8.913, 5.389], [1.029, 10.631, 6.138], [9.201, 10.301, 0.8], [10.556, 4.748, 9.421], [6.556, 6.974, 5.687], [6.725, 10.264, 7.185], [3.467, 5.758, 7.064], [2.629, 5.837, 3.488], [7.521, 5.323, 0.367], [3.377, 5.189, 10.474], [5.198, 3.002, 1.176], [0.209, 7.331, 0.346], [9.846, 5.258, 5.797], [1.077, 2.793, 7.383], [9.416, 1.517, 5.458], [6.825, 0.827, 3.616]], "O": [[10.531, 1.119, 7.29], [7.34, 3.782, 1.902], [8.001, 10.747, 5.396], [1.322, 5.681, 10.482], [7.609, 10.201, 2.135], [5.527, 6.221, 7.589], [2.36, 7.414, 7.466], [10.028, 8.616, 1.86], [1.247, 4.264, 3.675], [5.069, 8.511, 6.277], [8.387, 1.429, 0.173], [2.347, 7.696, 4.465], [0.78, 1.882, 5.237], [5.986, 9.323, 9.051], [5.32, 0.95, 7.149], [6.809, 6.844, 1.76], [10.775, 9.912, 4.465], [3.301, 0.443, 0.388], [7.91, 8.476, 7.086], [7.819, 7.958, 4.089], [3.721, 6.415, 1.668], [4.453, 4.28, 2.729], [8.02, 5.801, 6.75], [3.265, 4.357, 8.478], [2.807, 1.733, 7.556], [0.85, 6.564, 2.439], [0.569, 2.866, 9.393], [10.238, 6.87, 8.828], [0.455, 4.757, 7.266], [9.208, 9.146, 9.863], [8.713, 1.965, 3.402], [10.644, 3.448, 1.269], [6.354, 2.575, 4.658], [1.961, 1.635, 2.338], [6.472, 5.346, 4.287], [10.454, 7.216, 5.762], [7.32, 6.674, 9.415], [8.125, 0.678, 8.229], [8.409, 4.124, 9.432], [9.443, 5.952, 0.944], [3.671, 5.105, 5.186], [4.087, 7.133, 9.888], [9.307, 5.23, 3.626], [5.638, 1.433, 10.054], [2.904, 9.846, 3.091], [0.228, 0.312, 10.626], [5.049, 9.167, 0.992], [3.497, 2.079, 4.646], [5.546, 9.989, 3.961], [8.84, 3.459, 5.694], [5.588, 4.631, 10.687], [5.193, 1.304, 2.282], [3.346, 9.874, 9.123], [3.322, 3.104, 0.053], [6.269, 3.348, 8.176], [0.095, 9.317, 7.474], [3.034, 10.195, 5.965], [5.102, 7.478, 3.682], [1.869, 8.598, 0.754]], "Sn": [[3.934, 8.917, 4.587], [6.377, 8.718, 2.575], [7.767, 3.821, 3.971], [7.478, 2.149, 9.321]], "Zn": [[9.975, 10.736, 8.767], [8.854, 7.014, 2.645], [1.865, 10.155, 10.288], [4.76, 3.619, 4.576], [8.969, 2.59, 1.541], [3.572, 8.946, 7.56]]}}, "run_times": ["r²SCAN response to a field in our DFT code, 4 runs (99 to 101 atoms): 27 to 30 s each on one H100."]}